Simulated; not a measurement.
{"formula": "Na2Au", "space_group": "I4/mcm", "property": "Seebeck coefficient against doping and temperature", "of": {"carriers": "electrons"}, "method": {"name": "Boltzmann equation at a constant relaxation time, on HSE06's bands with spin–orbit coupling, as our own script fitted them to its levels and r²SCAN's", "program": "The DFT code and BoltzTraP2 26.3.1", "known_error": "In our tests on five undoped semimetals at 300 K, it had the wrong sign in two, and missed the measured coefficients by 8 to 79 μV/K, while it gave another, Fe₂VAl, a false gap of about 1 eV. In later tests with the DFT code on ScAs and WSi₂, whose bands overlap by over 1 eV, it had the right signs, and missed their small coefficients by up to 7 μV/K. Our only test on a doped crystal whose bands overlap by over 0.1 eV in r²SCAN was Cu₃SbSe₄, which is really a semiconductor, and there it missed measured coefficients by up to 370 μV/K."}, "notes": ["Each mass is that of one parabolic band with as many electrons and the same conductivity or Seebeck coefficient. Those are of the electrons alone, and count the undoped crystal's own among them.", "The values without an axis are for grains of all orientations side by side.", "While one sign of carrier conducts, the coefficient depends on how the relaxation time changes with energy, and not on its length. The second set of values has scattering in proportion to the density of states, which in doped crystals missed measurements by more, nearly always falling short, and sometimes had the wrong sign. Among undoped semimetals it had the measured sign in CoSi, NbP, NbAs, TaAs and ScAs, but on r²SCAN's bands not in Fe₂VAl.", "Doping only moves the Fermi level in the static crystal's bands, which is crude at 10²¹ per cm³. Phonon drag and polarons are left out, and whether the crystal can be so doped or so heated isn't calculated."], "caution": "Some of these results are doubtful; see the notes after them.", "values": {"seebeck_coefficient_microvolt_per_K": null}, "structure": {"cell": {"a": 7.291, "c": 5.619}, "sites": [["Na", "8h", 0.1742, 0.6742, 0], ["Au", "4a", 0, 0, 0.25]], "relaxed_in": "r²SCAN", "starting_structure": "a calculated one from the Materials Project"}, "ground_state": {"method": "r²SCAN", "program": "dft", "energy_above_hull_meV_per_atom": 0, "magnetic_order": "none"}, "notes_on_the_results": {"notes": ["The fit to HSE06's levels misses by more than our check allows. The interpolation misses further points by about 23 meV and puts a band edge 48 meV beyond every calculated level, which is more than our check allows. So the figures are only a guide, and aren't counted as this crystal's values.", "The bands are r²SCAN's, corrected by a fit to HSE06's own levels at 73 k-points. Near the edges the fit misses a point that is left out of it by about 30 meV, on average.", "The bands have an overlap of 2.32 eV, against an overlap of 1.98 eV in r²SCAN with spin–orbit coupling. A narrow gap or an overlap can change much with the method, and these results with it.", "Within 0.3 eV of their bottom, the conduction bands have minima at a point near k = (0.88, 0, 0.14) (8 valleys) and at the zone-boundary point k = (0.5, 0.5, 0.5) (2 valleys, 0.19 eV higher). Here k is in the reciprocal axes of the conventional cell. Valleys with a barrier of under 15 meV between them count as one.", "BoltzTraP2 interpolated the bands from 717 k-points that symmetry leaves distinct, and misses further points in and around the overlap by about 23 meV.", "If the real crystal has a gap, even HSE06 may leave it too narrow or closed, since the structure was relaxed without one, which can move the bonds that set it.", "The undoped crystal's own electrons and holes change the coefficient by 10 μV/K or more up to 10²¹ per cm³ at 300 K, up to 10²¹ at 600 K and up to 10²¹ at 900 K, and the second set's often at heavier doping and lower temperature too. Those values hang on the overlap, and on giving electrons and holes the same relaxation time.", "The undoped values hang on the overlap, and the coefficient above all on the assumption that electrons and holes have the same relaxation time. At 600 and 900 K the two sets disagree even in its sign, so the bands alone don't settle it.", "The highest power factor is sought among the dopings of 10¹⁷ to 10²¹ per cm³ that give the coefficient the carriers' own sign, and leave the Fermi level within 0.5 eV of the overlap. At 300, 600 and 900 K it is still rising at one of those limits. At 300, 600 and 900 K its coefficient is under 100 μV/K in size, so the carriers' own conduction of heat would leave a poor thermoelectric."]}, "run_times": {"this_property": ["r²SCAN+SOC single point with band energies, 10 runs (6 atoms, 320 k-points): from 8 s (bands at 9 k-points) to 17 s (bands at 123 k-points) on 16 vCPUs (AMD EPYC), summing to 2.3 min.", "Gaussian-process model of a hybrid's correction to the bands, 5 runs: 1 to 2 s each on 4 vCPUs (AMD EPYC), summing to 7 s.", "HSE06+SOC single point with band energies, 4 runs (6 atoms, 45 k-points, light settings): from 40 s (bands at 15 k-points) to 58 s (bands at 19 k-points) on 16 vCPUs (AMD EPYC), summing to 3.4 min.", "BoltzTraP2, band interpolation and Boltzmann transport (6 atoms, 7 bands, 717 irreducible k-points): 21 s on 4 vCPUs (AMD EPYC).", "BoltzTraP2, band interpolation and search for valleys (6 atoms, 7 bands, 717 irreducible k-points): 17 s on 4 vCPUs (AMD EPYC).", "Together these used 94 vCPU-minutes."]}}